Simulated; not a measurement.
{"formula": "MnP2O7", "space_group": "P2_1/c", "property": "orbital make-up of the electronic states", "method": {"name": "r²SCAN+U (U = 1.7 eV on Mn), with Löwdin's projections of the states", "program": "our DFT code", "known_error": "In our tests on eleven compounds of Cr to Ni, VASP's U, which acts on other orbitals than our DFT code's, gave the d states 1 to 9 points more of the valence edge, in one made the lowest empty state another band's, and moved the d states' centre up by up to 0.4 eV and the anion's p down by up to 0.6 in the five where those were compared, while another choice of orbitals often changes a share by 10 to 60% of itself."}, "notes": ["Our DFT code projects the states on free atoms' orbitals, made orthogonal by Löwdin's method, and our own script averages over energy, so counts and shares are approximate.", "A shell's centre is the mean energy of the middle 80% of its filled states, over all its element's atoms, and its marks are the means around their 10% and 90% points. Its count includes its share of the bonds, so a formally empty shell has one too.", "What a shell has below the lowest energy that is counted, as in the 2s bands of N, O and F, is left out, so its count can be short.", "Energies are from the valence-band top, and states are counted down to −12 eV. A shell may have gaps between its marks, so its centre is a mean and needn't be a level. Weight in a distant band can pull a mark far out, and the centre too.", "The U lowers the filled states of the shell that it acts on and raises the empty ones, so these figures depend on its size.", "The shares of the highest filled and the lowest empty state are means over any states that are degenerate with them. Those within 0.3 eV can differ, since a flatter band nearby can outweigh that state.", "The rest of the states lies in shells that aren't named, such as most elements' outer s, or in no orbital, as between the atoms. Most metals' empty p shells aren't projected on, so their neighbours' counts and shares take in part of that weight.", "The remaining notes are on the crystal's structure and ground state.", "In our tests on oxides, the gap in r²SCAN with a U missed measured ones by 0.5 eV on average, and was about as often too wide as too narrow.", "r²SCAN+U can choose the wrong magnetic order, or give one to a crystal that really has none."], "values": {"filled_shells": {"Mn 3d": {"electrons_per_atom": 4.7, "centre_eV": -4.04, "lower_mark_eV": -6.5, "upper_mark_eV": -1.1}, "P 3p": {"electrons_per_atom": 1.1, "centre_eV": -5.27, "lower_mark_eV": -8.5, "upper_mark_eV": -1.9}, "O 2p": {"electrons_per_atom": 5.0, "centre_eV": -2.88, "lower_mark_eV": -6.9, "upper_mark_eV": -0.4}}, "shares_within_0.3_eV_of_the_valence_band_top_percent": {"O 2p": 94, "Mn 3d": 4, "the rest": 2}, "shares_within_0.3_eV_of_the_conduction_band_bottom_percent": {"Mn 3d": 55, "O 2p": 33, "P 3p": 2, "the rest": 10}, "shares_of_the_highest_filled_state_percent": {"O 2p": 92, "Mn 3d": 7, "the rest": 1}, "shares_of_the_lowest_empty_state_percent": {"Mn 3d": 55, "O 2p": 32, "P 3p": 3, "the rest": 10}}, "structure": {"cell": {"a": 4.801, "b": 12.35, "c": 9.007, "beta": 120.79}, "sites": [["Mn", "4e", 0.1236, 0.1491, 0.3416], ["P", "4e", 0.2767, 0.6953, 0.5607], ["P", "4e", 0.3883, 0.0186, 0.6967], ["O", "4e", 0.0218, 0.1878, 0.1184], ["O", "4e", 0.1708, 0.533, 0.2554], ["O", "4e", 0.2066, 0.7391, 0.1808], ["O", "4e", 0.2105, 0.1076, 0.5643], ["O", "4e", 0.3326, 0.5737, 0.6325], ["O", "4e", 0.4153, 0.2307, 0.9336], ["O", "4e", 0.4631, 0.0629, 0.3666]], "relaxed_in": "r²SCAN+U (U = 1.7 eV on Mn)", "starting_structure": "a calculated one from the Materials Project"}, "ground_state": {"method": "r²SCAN+U", "program": "our DFT code", "energy_above_hull_meV_per_atom": 0, "magnetic_order": "antiferromagnetic"}, "run_times": {"this_property": ["Our DFT code, r²SCAN+U single point with density of states (80 atoms, 3×3×3 k-mesh, 245-point k-mesh for the density of states, spin-polarised): 7.7 min on 16 vCPUs (AMD EPYC)."]}}